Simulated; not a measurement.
{"formula": "Hf2ZrS6", "space_group": "C2/m", "property": "electric field gradients and quadrupole couplings", "method": {"name": "r²SCAN+rVV10", "program": "dft", "known_error": "In our tests on 74 crystals, 83 quadrupole couplings of various elements lay typically 10% from the measured ones, and within 25% four times in five, though small ones can be far off."}, "notes": ["The gradients are for atoms at rest. Vzz is the tensor's principal value of largest size. A coupling is the size of eQVzz/h, for the isotope's tabulated quadrupole moment Q (Stone, IAEA, INDC(NDS)-0833, 2021). A site's number counts its element's sites in the structure's order.", "Spin–orbit coupling is left out, which can move the gradients at and beside Hf. In our tests it moved some heavy elements' by next to nothing, and Bi's in Bi₂Se₃ by over half.", "The remaining notes are on the crystal's structure and ground state.", "The gap in r²SCAN+rVV10 is typically 20 to 30% too narrow, by our tests."], "values": {"sites": {"Hf": {"Vzz_1e21_V_per_m2": -1.32, "asymmetry": 0.27, "isotope": "177Hf", "quadrupole_coupling_size_MHz": 107, "highest_NQR_line_MHz": 22.8}, "Zr": {"Vzz_1e21_V_per_m2": -0.65, "asymmetry": 0.26, "isotope": "91Zr", "quadrupole_coupling_size_MHz": 2.79, "highest_NQR_line_MHz": 0.825}, "S1": {"Vzz_1e21_V_per_m2": -0.47, "asymmetry": 0.77, "Vzz_axis": "at 55° to its shortest bond (to Hf)", "isotope": "33S", "quadrupole_coupling_size_MHz": 0.782, "highest_NQR_line_MHz": 0.428}, "S2": {"Vzz_1e21_V_per_m2": -0.63, "asymmetry": 0.13, "Vzz_axis": "at 55° to its shortest bond (to Hf)", "isotope": "33S", "quadrupole_coupling_size_MHz": 1.05, "highest_NQR_line_MHz": 0.529}, "S3": {"Vzz_1e21_V_per_m2": 0.29, "asymmetry": 0.15, "Vzz_axis": "at 35° to its shortest bond (to Hf)", "isotope": "33S", "quadrupole_coupling_size_MHz": 0.486, "highest_NQR_line_MHz": 0.244}}}, "structure": {"cell": {"a": 15.978, "b": 3.648, "c": 7.338, "beta": 103.73}, "sites": [["Hf", "4i", 0.3328, 0, 0.6663], ["Zr", "2a", 0, 0, 0], ["S", "4i", 0.1654, 0, 0.0913], ["S", "4i", 0.1691, 0, 0.5766], ["S", "4i", 0.4965, 0, 0.7533]], "relaxed_in": "r²SCAN+rVV10", "starting_structure": "a calculated one from the Alexandria database"}, "ground_state": {"method": "r²SCAN+rVV10", "program": "dft", "energy_above_hull_meV_per_atom": 8, "magnetic_order": "none"}, "notes_on_the_results": {"notes": ["By Löwdin's projections, S1's p orbital along the axis of Vzz holds 1.56 electrons, and the two across it 1.53 each on average; S2's p orbital along the axis of Vzz holds 1.56 electrons, and the two across it 1.53 each on average; S3's p orbital along the axis of Vzz holds 1.54 electrons, and the two across it 1.55 each on average. These counts move charge from anions to cations, so they compare only between sites with like neighbours, and to about 0.03 electron. In our tests an imbalance of under 0.2 electron followed the gradient poorly.", "The remaining notes are on the crystal's structure and ground state.", "Another structure of this formula, one from our own calculations in space group P-31m, lies 7 meV per atom below the crystal."]}, "run_times": {"this_property": ["r²SCAN+rVV10 single point with electric field gradients (9 atoms, 200 k-points): 18 s on 4 vCPUs (AMD EPYC).", "r²SCAN+rVV10 single point (9 atoms, 200 k-points): 25 s on 4 vCPUs (AMD EPYC).", "Together these used 2.9 vCPU-minutes."]}}